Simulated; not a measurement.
{"formula": "GdIr2B2", "space_group": "Fddd", "property": "Mössbauer parameters", "of": {"nucleus": "155Gd"}, "method": {"name": "r²SCAN", "program": "dft", "known_error": "In our tests its isomer shifts missed 17 measured ones by 0.02 mm/s on average, of a range of 0.7."}, "notes": ["The parameters are for atoms at rest. Velocities are for the γ ray of 86.5 keV. The coupling is eQVzz, for the ground level's tabulated quadrupole moment Q of +1270 mb (Stone, IAEA, INDC(NDS)-0833, 2021).", "The isomer shift is against a source in SmPd₃, from the density at the nucleus by a straight line that is fitted to the measured shifts of 17 sites. Thirteen of those sites are in closely related silicides, and none is in an oxide. In our tests on three metals, Vzz was 0.4 to 1.6 times the measured one.", "Spin–orbit coupling is left out, which can move the gradients at and beside Gd and Ir. In our tests it moved some heavy elements' by next to nothing, and Bi's in Bi₂Se₃ by over half.", "The gradients are those of the magnetic state, whose order, uneven filling of the orbitals or slight distortion can give a site a gradient or an asymmetry that the structure's symmetry forbids.", "The remaining notes are on the crystal's structure and ground state.", "r²SCAN can choose the wrong magnetic order in a metal."], "structure": {"origin_choice": 2, "cell": {"a": 5.892, "b": 9.313, "c": 10.707}, "sites": [["Gd", "8a", 0.125, 0.125, 0.125], ["Ir", "16g", 0.125, 0.125, 0.4964], ["B", "16f", 0.125, 0.4449, 0.125]], "relaxed_in": "r²SCAN", "starting_structure": "a measured one from the Crystallography Open Database"}, "values": {"sites": {"Gd": {"isomer_shift_mm_per_s": 0.5, "quadrupole_coupling_mm_per_s": 7.7, "Vzz_1e21_V_per_m2": 17.5, "asymmetry": 0.08, "Vzz_axis": "along c"}}}, "ground_state": {"method": "r²SCAN", "program": "dft", "energy_above_hull_meV_per_atom": 0, "magnetic_order": "ferromagnetic"}, "notes_on_the_results": {"notes": ["No hyperfine field is given, since in our tests at Eu and Gd its contact part was 3 to 8 times the whole measured field."]}, "run_times": {"this_property": ["r²SCAN single point with electric field gradients, 2 runs (10 atoms, spin-polarised): 51 s (1,372 k-points) and 97 s (2,880 k-points) on 16 vCPUs (AMD EPYC)."]}}